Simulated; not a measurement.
{"film": "amorphous InGaZnO₄ of low density (4.75 g/cm³)", "defect": "one added H", "method": "Plane-wave PAW DFT in VASP 6.6.1, with the potentials In_d, Ga_d_GW, Zn, O and H, at 450 eV, in a periodic amorphous cell of about 72 metal atoms, made self-consistent at the one k-point (¼, ¼, ¼). Each run begins with a rough one in PBEsol, which in a charged cell gives a BRMIX warning, as it starts from neutral atoms. Every run is a single point at a structure that r²SCAN relaxed in our DFT code, in a cell that a learned potential had quenched. A defect's structure is a minimum from a search about one site. It needn't be the lowest there, nor its charge the stable one. The cell has one defect for about 100 O, and a uniform background cancels any charge. Its O are matched to the perfect film's by the least movement, which also names any vacant site, and a distance from the defect is from the nearest of that site and its H. The O K edge is the absorption of X-rays by one O's 1s electron, in the dipole approximation, as the mean of three polarisations. The cell is made self-consistent, without spin, with a whole 1s electron or half of one taken from that O and from the cell, in the meta-GGA r²SCAN or LAK. With that density held, the empty levels are found at four special k-points. A line's energy is its level, plus the cost in total energy of the whole hole in the same functional, plus one constant for each method, which puts crystalline ZnO's highest peak at 537.6 eV, the median of seven published spectra, which span 1.1 eV. Lines are Gaussians, 1 eV wide at half height, and there are no vibrations or excitations of a second electron. Everything is for 528 to 548 eV. The edge is where the cross-section first reaches 0.25 Mb, the mean energy is weighted by it, and a peak is a maximum that stands out by 3% of the highest. An initial-state shift is the depth of r²SCAN's 1s level with no hole, less the mean in the perfect cell. For that, the levels of the half of the atoms that lie furthest from the defect are aligned with the perfect cell's. The O is the hydroxyl's, or at a vacancy the one within 4 Å whose level the vacancy changes most, up or down. It's compared with the O at the same site of the perfect film. A film's spectrum would be the mean over all its O. The initial-state shifts aren't corrected for the charged defect's periodic images or background. In, Ga and Zn count as bonded to O within 2.65, 2.35 and 2.5 Å, and to H within 2.45, 2.2 and 2.25, and H to O within 1.3.", "film's_making": "The film is modelled by 8 cubic, periodic and stoichiometric cells of 168 atoms, with no surface and no hydrogen of their own. A learned potential cooled each from a melt, at 10 K/ps from 1,900 to 700 K, in a swollen box that it then released, which left it less dense, with wider voids. r²SCAN relaxed the cells to zero pressure, though a cube keeps a shear stress of about 1 GPa, and aged them: it put a vacancy (neutral, and +2) or a proton at each O, or a hydride beside each metal atom, relaxed, undid that and relaxed again, and kept any form that was over 0.04 eV lower with no O–O or metal–metal bond. A wider search can still find lower ones. A sputtered or ALD film isn't made so, and its structure may differ.", "known_errors": "At three sites in r²SCAN with a whole hole, a 3×3×3 mesh in place of the four k-points changed the cross-section by 1% on average, and moved the edge and peaks by at most 0.1 eV, though a faint peak can come or go. No larger cell was tried, and no second code has repeated a spectrum.", "lab_check": "Six measured peaks of crystalline β-Ga₂O₃, In₂O₃ and Mg(OH)₂ were compared with our nearest ones. On the scale that we had fixed beforehand, from the highest peaks of ZnO and MgO, r²SCAN's with a whole hole were 1.0 eV off on average, or 30% of the peaks' spacing, which misses our bar of 15%. That matched different peaks of MgO, so after seeing the spectra we set the scale here on ZnO alone. On it the miss is 0.5 eV (15%) with a whole hole in either functional, which is no fresh test. Half a hole does as well on the oxides, but gives no separate first peak in the hydroxide. The heights weren't checked, and we found no measured spectrum of a film like these or of a defect.", "series": "O K edges: added H atoms in amorphous InGaZnO₄ of low density (4.75 g/cm³)", "cell": {"name": "cell 3, site 133", "atoms_with_no_defect": "In24 Ga24 Zn24 O96", "side_Å": 13.65, "film's_density_g/cm³": 4.75}, "charge": "+1", "hydrogen_is": "a hydroxyl", "atoms_within_4_Å_of_the_defect_or_described_below,_by_their_numbers_in_this_cell,_xyz_in_Å": "H 168: 0.00 0.00 0.00; O 87: -0.82 -0.28 0.44; O 98: 0.58 2.33 0.31; Zn 57: -1.24 -2.24 -0.49; In 1: -1.55 2.04 0.62; In 12: -0.19 -0.54 2.59; O 107: 1.66 0.40 2.23; O 133: 2.79 -1.56 0.46; O 154: 0.49 -3.18 -0.35; Ga 44: 1.22 2.23 2.09; O 102: -0.50 1.72 2.90; O 77: -1.85 2.49 -1.44; Ga 33: 1.71 -2.96 1.03; O 72: 0.86 -2.40 2.57; O 101: -3.26 -0.22 -1.63; Ga 40: 3.22 -0.44 1.85; O 80: -2.17 -1.35 2.84; O 106: -1.73 -2.40 -2.42", "about_this_form": ["The film doesn't go back once this defect is undone, so its changes include a lasting rearrangement."], "O": "atom 87", "is": "a hydroxyl's O", "neighbours_(and_how_many_O_each_metal_has)": "Zn at 2.21 Å (4 O), In at 2.26 Å (6 O), In at 2.43 Å (6 O); H at 0.973 Å", "from_the_defect_Å": 0.97, "in_the_perfect_film": "Zn at 1.97 Å (4 O), In at 2.03 Å (4 O), In at 2.15 Å (6 O)", "moved_from_there_Å": 0.27, "initial-state_shift_in_r²SCAN_eV": 1.06, "of_which_the_change_from_the_perfect_film_eV": 1.36, "absorption_in_the_perfect_film": {"cross-section_in_Mb_at_every_0.5_eV_from_528_eV": {"r²SCAN, whole hole": "0.00 0.00 0.00 0.01 0.07 0.22 0.30 0.34 0.45 0.70 0.83 0.76 0.75 0.77 0.79 0.77 0.75 0.76 0.76 0.70 0.60 0.54 0.50 0.50 0.49 0.47 0.42 0.36 0.34 0.36 0.36 0.33 0.31 0.29 0.29 0.31 0.33 0.33 0.35 0.38 0.39", "r²SCAN, half a hole": "0.00 0.00 0.00 0.02 0.08 0.20 0.31 0.38 0.53 0.69 0.67 0.72 0.85 0.88 0.87 0.86 0.88 0.89 0.99 0.99 0.84 0.70 0.66 0.64 0.64 0.61 0.50 0.44 0.46 0.46 0.42 0.38 0.35 0.33 0.34 0.36 0.36 0.36 0.39 0.41 0.41", "LAK, whole hole": "0.00 0.00 0.00 0.02 0.11 0.24 0.28 0.32 0.49 0.76 0.85 0.77 0.75 0.78 0.77 0.73 0.73 0.74 0.74 0.66 0.56 0.48 0.47 0.48 0.47 0.45 0.40 0.34 0.33 0.36 0.36 0.33 0.30 0.28 0.29 0.32 0.32 0.32 0.34 0.36 0.37"}, "peaks_in_eV_(and_Mb)": {"r²SCAN, whole hole": "533.0 (0.83), 534.9 (0.79), 542.7 (0.37)", "r²SCAN, half a hole": "532.6 (0.70), 537.2 (1.01), 542.3 (0.47)", "LAK, whole hole": "532.9 (0.86), 534.7 (0.78), 542.7 (0.37)"}, "edge_eV": {"r²SCAN, whole hole": 530.63, "r²SCAN, half a hole": 530.69, "LAK, whole hole": 530.59}, "mean_energy_eV": {"r²SCAN, whole hole": 538.04, "r²SCAN, half a hole": 538.22, "LAK, whole hole": 537.95}}, "absorption_with_the_defect": {"cross-section_in_Mb_at_every_0.5_eV_from_528_eV": {"r²SCAN, whole hole": "0.00 0.00 0.00 0.00 0.00 0.00 0.00 0.00 0.02 0.07 0.17 0.39 0.73 0.99 1.35 1.71 1.52 1.17 0.94 0.83 0.86 0.79 0.68 0.67 0.58 0.46 0.41 0.40 0.37 0.35 0.34 0.37 0.40 0.38 0.35 0.33 0.31 0.31 0.32 0.32 0.31", "r²SCAN, half a hole": "0.00 0.00 0.00 0.00 0.00 0.00 0.00 0.01 0.04 0.10 0.18 0.31 0.52 0.64 0.69 0.91 1.07 1.14 1.24 1.30 1.31 1.23 1.12 1.02 0.86 0.69 0.61 0.54 0.50 0.45 0.44 0.48 0.48 0.44 0.41 0.39 0.39 0.39 0.38 0.35 0.32", "LAK, whole hole": "0.00 0.00 0.00 0.00 0.00 0.00 0.00 0.00 0.02 0.08 0.18 0.46 0.85 1.14 1.50 1.63 1.32 1.03 0.84 0.78 0.83 0.76 0.67 0.63 0.53 0.44 0.41 0.40 0.38 0.37 0.36 0.37 0.38 0.37 0.35 0.34 0.32 0.31 0.31 0.31 0.29"}, "peaks_in_eV_(and_Mb)": {"r²SCAN, whole hole": "535.6 (1.72), 544.0 (0.40)", "r²SCAN, half a hole": "537.8 (1.32), 543.7 (0.49)", "LAK, whole hole": "535.3 (1.65), 538.0 (0.83)"}, "edge_eV": {"r²SCAN, whole hole": 533.23, "r²SCAN, half a hole": 533.29, "LAK, whole hole": 533.17}, "mean_energy_eV": {"r²SCAN, whole hole": 538.65, "r²SCAN, half a hole": 539.36, "LAK, whole hole": 538.58}}, "change_from_the_perfect_film_eV": {"edge": {"r²SCAN, whole hole": 2.6, "r²SCAN, half a hole": 2.6, "LAK, whole hole": 2.58}, "mean energy": {"r²SCAN, whole hole": 0.61, "r²SCAN, half a hole": 1.14, "LAK, whole hole": 0.63}}, "run_times": ["r²SCAN ground state, with core levels and field gradients, in VASP, 2 runs (168 to 169 atoms): 514 to 928 s each on 16 vCPUs (AMD EPYC, Intel Xeon).", "r²SCAN single point with a core hole, and its absorption at that density, in VASP, 2 runs (168 to 169 atoms): 2,649 to 2,707 s each on 16 vCPUs (AMD EPYC).", "r²SCAN single point with half a core hole, and its absorption at that density, in VASP, 2 runs (168 to 169 atoms): 2,894 to 3,232 s each on 16 vCPUs (AMD EPYC).", "LAK single point with a core hole, and its absorption at that density, in VASP, 2 runs (168 to 169 atoms): 2,586 to 2,801 s each on 16 vCPUs (AMD EPYC).", "LAK ground state, with core levels and field gradients, in VASP, 2 runs (168 to 169 atoms): 839 to 1,211 s each on 16 vCPUs (Intel Xeon)."]}